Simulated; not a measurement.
{"formula": "Cu3Al", "space_group": "P4/mmm", "property": "surface energy and work function", "of": {"face": "(1 1 1)", "termination": "Cu3Al, with Cu3Al at 2.10 Å beneath it as cut"}, "method": {"name": "r²SCAN on a slab", "program": "dft", "known_error": "In our r²SCAN tests, work functions were 0.2 eV too low on average and up to 0.7 (37 faces of 16 crystals), and five elements' mean surface energies within 21% of measurement; compounds' are untested."}, "notes": ["The surface stress is rough: in our test on one face of a metal, it went from 0.8 to 1.9 N/m with the mesh and the thickness.", "The cut breaks 26.1 Cu–Al (2.57 to 2.58 Å) and 26.1 Cu–Cu (2.57 to 2.58 Å) bonds per nm², for the two new faces together.", "The slab is bare and stoichiometric. A learned potential (PET-OMat) chose its cut and starting positions, from which r²SCAN relaxed it. A reconstruction may have been missed, and no other thickness was tried."], "values": {"surface_energy_J_per_m2": 1.47, "work_function_eV": 4.86, "tensile_surface_stress_averaged_over_directions_N_per_m": 2.7, "outer_atoms_move_out_from_slab_middle_A": {"Cu": -0.03, "Al": 0.12}}, "structure": {"cell": {"a": 3.629, "c": 3.667}, "sites": [["Cu", "1a", 0, 0, 0], ["Cu", "2e", 0, 0.5, 0.5], ["Al", "1c", 0.5, 0.5, 0]], "relaxed_in": "r²SCAN", "starting_structure": "a calculated one from the Alexandria database", "slab": {"atoms": 28, "thickness_A": 14.7, "surface_cell": {"a": 5.13, "b": 5.16, "gamma": 60.2}}}, "ground_state": {"method": "r²SCAN", "program": "dft", "energy_above_hull_meV_per_atom": 11, "magnetic_order": "none"}, "notes_on_the_results": {"notes": ["The remaining notes are on the crystal's structure and ground state.", "The crystal's structure is within 0.1 Å of space group Pm-3m.", "The crystal lies 11 meV per atom above another structure of this formula, one from the Materials Project in space group Pmmn."]}, "run_times": {"this_property": ["The learned potential PET-OMat, first guess at the structure, which DFT may not use (4 atoms): 15 s on 4 vCPUs (AMD EPYC).", "The learned potential PET-OMat, screening and relaxations of candidate slabs, 3 runs (at most 112 atoms): from 32 s (1 face) to 96 s (8 faces) on 16 vCPUs (AMD EPYC), summing to 2.8 min.", "r²SCAN relaxation in a fixed cell, 4 runs (cell with vacuum): from 17 s (16 atoms, 100 k-points, 4 steps) to 53 s (48 atoms, 35 k-points, 5 steps) on 16 vCPUs (AMD EPYC), summing to 2.4 min.", "r²SCAN single point, 4 runs: from 17 s (8 atoms, 2,288 k-points) to 83 s (48 atoms, 88 k-points, cell with vacuum) on 16 vCPUs (AMD EPYC), summing to 3.1 min.", "r²SCAN single point, 4 runs: from 13 s (4 atoms, 4,050 k-points) to 53 s (16 atoms, 225 k-points, cell with vacuum) on 4 vCPUs (AMD EPYC), summing to 2.5 min.", "Together these used 2.4 vCPU-hours.", "These runs were for 4 cuts of its faces together."]}}